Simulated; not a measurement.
{"molecule": "ZrF(NH2)", "what": "How amidofluorozirconium ionises, takes up an electron and breaks into ions, in the gas", "formula": "H2FNZr", "ligands": {"NH2": "amido"}, "about": "Each species is calculated as one molecule in vacuum, in its lowest form found. Molecules are chosen to fill series, and some have never been made.", "series": ["The ions of MF(NH2), in the gas", "The ions of Zr(NH2)X, in the gas", "The ions of ZrFX, in the gas", "The ions of ZrFₙ(NH2), in the gas", "The ions of ZrF₂₋ₙ(NH2)ₙ, in the gas", "Ions by the loss of F from MF(NH2), in the gas", "Ions by the loss of X from Zr(NH2)X, in the gas", "Ions by the loss of F from ZrFX, in the gas", "Ions by the loss of F from ZrFₙ(NH2), in the gas", "Ions by the loss of NH2 from MF(NH2), in the gas", "Ions by the loss of NH2 from Zr(NH2)X, in the gas", "Ions by the loss of X from ZrFX, in the gas", "Ions by the loss of NH2 from ZrFₙ(NH2), in the gas"], "method": {"program": "PySCF 2.15.1, with density fitting. Our own code converges most of its orbitals, by direct minimisation, moves the atoms, and does some of its sums in a faster order.", "structures": "Relaxed in ωB97X-D3(BJ) and def2-TZVP (def2-SVP on C and H past 12 atoms), with core potentials beyond Kr, and with diffuse s and p functions for an anion. Differences of its forces gave the harmonic vibrations. Hirshfeld's charges and spins rest on spherical, spin-restricted Hartree–Fock atoms in their ground configurations, with fractional fillings.", "search": "A neutral's shapes, conformers and spins were searched with the learned potential OrbMol-v2, and then with DFT. Each ion was relaxed in its likely spins, first in def2-SVP, from the neutral's structure, from forms that the potential proposed and, with up to 8 atoms, from stretched and bent ones. It's the lowest form that any start reached, even if its bonds changed. Other isomers weren't searched for, and may lie lower.", "energies": "Differences of single points on those structures, with all electrons and scalar relativity (X2C), in x2c-TZVPPall with diffuse s, p and d functions (on H, x2c-TZVPall with a diffuse s). Each electronic state is the lowest found in ωB97X-D3(BJ), and the other methods start from it. Open shells are unrestricted, and so is a singlet where that was found to lower it. The main method is ωB97M-V, whose VV10 term is added after convergence, and B2GP-PLYP is a double hybrid. Each species has the spin that is lowest in ωB97M-V, unless all three other functionals put another lower. PBE0, and r²SCAN more so, tend to spread a hole or an extra electron too widely, which makes such ions too stable. An anion counts only if it holds its electron, in ωB97M-V and at its own structure, since the energy of one that doesn't depends on the basis.", "CCSD(T)": "On BHandHLYP's determinant of the same state, in x2c-QZVPPall with diffuse s to f functions (on H, x2c-TZVPPall with diffuse s and p). The empty orbitals are cut to the natural ones with fillings over about 10⁻⁴, and MP2 adds the rest. The valence is correlated, with the outer core of groups 1 to 12 and the filled d shell of groups 13 and 14. It isn't extrapolated to a complete basis.", "shared_terms": "Every method's value includes the same spin–orbit shift, from two-component X2C with Boettger's screening, in a split-valence basis, with 30% exact and 70% non-collinear Slater exchange, whose spin part is scaled where a transition metal's spin would otherwise change. In tests that scaling itself lowered a state by up to 0.14 eV (2% of an ionisation energy), and which states had it isn't recorded. The shift can also miss much of a degenerate level's lowering, which matters most in small radicals of heavy metals. Adiabatic values and thresholds are for 0 K, with the same unscaled zero-point energies. Vertical ones have none. An affinity is positive where the anion lies below the neutral.", "neutrals_whose_search_was_refined_in_PBE0-D3(BJ)_in_dft": ["ZrF", "NH2"]}, "checks_against_measurements": ["On 24 measured vertical ionisation energies of transition metals' compounds (d⁰ and d¹⁰ halides and oxides, metallocenes and two carbonyls), ωB97M-V is off by a mean of 0.22 eV (2.3%), which passes the limit of 5% that was set beforehand, as do its trends. It had no case like this one, so this counts as unchecked.", "On 23 measured adiabatic ionisation energies of transition metals' compounds (small oxides, carbonyls, Cp compounds and three monofluorides), ωB97M-V is off by a mean of 0.22 eV (2.9%), which passes the limit of 5% that was set beforehand, as do its trends. It had no case like this one, so this counts as unchecked.", "On 36 measured adiabatic electron affinities of transition metals' compounds (mostly oxides and carbonyls, with only two halides), ωB97M-V is off by a mean of 0.20 eV (9.8%), which passes the limit of 12% that was set beforehand, as do its trends. It had no case like this one, so this counts as unchecked.", "On 14 measured vertical detachment energies (two thirds of them of metal halides' closed-shell anions), ωB97M-V is off by a mean of 0.13 eV (2.7%), but that is too few to judge. It gave no value for 1 more. Its mean signed error is -2.0%, and its largest is 0.22 eV. Its differences between related molecules are 17% off, and 5 of the 5 that are clearly not zero have the right sign. The other methods' mean errors are PBE0-D3(BJ) 11.1% on 14, r²SCAN-D4 15.0% on 14, B2GP-PLYP-D3(BJ) 5.4% on 14, CCSD(T) 1.2% on 14.", "On 16 measured thresholds of dissociative ionisation (of halomethanes, three hydrides and three carbonyls), ωB97M-V is off by a mean of 0.25 eV (2.1%), which passes the limit of 3% that was set beforehand, as do its trends. It had no case like this one, so this counts as unchecked.", "Vertical affinities and the other thresholds have no check of their own."], "check_of_the_search": "120 of these molecules, of up to 25 atoms, were drawn at random and calculated again from other starts, with twice the search. Of 63 main-group ones, 59 kept their ionisation energies and adiabatic affinity within 0.05 eV (about 0.5% of an ionisation energy), and in 1 a value changed by over 0.2 eV or only one search found the ion. Of 57 with a transition metal, 54 kept their ionisation energies and adiabatic affinity within 0.05 eV (about 0.5% of an ionisation energy), and in none a value changed by over 0.2 eV or only one search found the ion.", "check_in_a_second_code": "Psi4 1.11 repeated ωB97M-V's single points for 56 small molecules drawn at random, from its own first guess and with no search for the electronic state. Of 99 adiabatic ionisation energies and affinities, 88 agree within 0.02 eV (about 0.2% of an ionisation energy, or 1% of an affinity), and 9 differ by over 0.1 eV. In 8 of those Psi4's total energies are the higher, as they would be if it stopped in a higher state. The median difference is 0.3 meV. ", "doubts": ["Some of these results are doubtful; see the notes after them."], "ionisation": {"vertical_ionisation_energy": {"eV": {"ωB97M-V": 6.56, "PBE0-D3(BJ)": 6.72, "r²SCAN-D4": 6.75, "B2GP-PLYP-D3(BJ)": 6.67, "CCSD(T)": 6.73}, "agreement": "They agree on its sign, and span 0.19 eV (3% of ωB97M-V's).", "of_which_eV": {"spin–orbit": 0.0}}, "adiabatic_ionisation_energy": {"eV": {"ωB97M-V": 6.41, "PBE0-D3(BJ)": 6.49, "r²SCAN-D4": 6.46, "B2GP-PLYP-D3(BJ)": 6.48, "CCSD(T)": 6.5}, "agreement": "They agree on its sign, and span 0.09 eV (1% of ωB97M-V's).", "of_which_eV": {"zero-point": 0.02, "spin–orbit": 0.01}}, "the_ion's_relaxation_from_the_neutral's_structure_in_ωB97M-V_eV": -0.18, "the_orbital_that_is_emptied_in_ωB97M-V": {"percent_on": {"Zr 5s": 63, "Zr 4d": 28, "beyond the free atoms' filled and partly filled shells": 8}, "rms_radius_Å": 1.9, "without_that_electron_it_is_a": "doublet"}}, "attachment": {"vertical_electron_affinity": {"eV": {"ωB97M-V": 0.75, "PBE0-D3(BJ)": 0.61, "r²SCAN-D4": 0.56, "B2GP-PLYP-D3(BJ)": 0.69, "CCSD(T)": 0.86}, "agreement": "They agree on its sign, and span 0.30 eV (40% of ωB97M-V's).", "of_which_eV": {"spin–orbit": 0.0}}, "adiabatic_electron_affinity": {"eV": {"ωB97M-V": 0.83, "PBE0-D3(BJ)": 0.65, "r²SCAN-D4": 0.57, "B2GP-PLYP-D3(BJ)": 0.78, "CCSD(T)": 0.94}, "agreement": "They agree on its sign, and span 0.37 eV (45% of ωB97M-V's).", "of_which_eV": {"zero-point": 0.03, "spin–orbit": 0.0}}, "anion's_vertical_detachment_energy": {"eV": {"ωB97M-V": 0.86, "PBE0-D3(BJ)": 0.7, "r²SCAN-D4": 0.6, "B2GP-PLYP-D3(BJ)": 0.79, "CCSD(T)": 0.95}, "agreement": "They agree on its sign, and span 0.35 eV (41% of ωB97M-V's).", "of_which_eV": {"spin–orbit": 0.0}}, "the_ion's_relaxation_from_the_neutral's_structure_in_ωB97M-V_eV": -0.05, "the_extra_electron's_orbital_in_the_relaxed_anion_in_ωB97M-V": {"percent_on": {"Zr 5s": 69, "Zr 4d": 18, "beyond the free atoms' filled and partly filled shells": 10}, "rms_radius_Å": 2.6, "without_that_electron_it_is_a": "triplet"}}, "breaking": {"a_threshold_is": "The least energy that an electron has to bring, for two parts at rest in their lowest forms. An ion can appear later than that, since no barrier or rate of breaking is calculated, and attachment happens only at the molecule's resonances, which aren't calculated either. A negative threshold means that the step gives out energy. To break a bond into neutrals or an ion pair, an electron usually has to excite the molecule first, which can take several eV more than the energy given. Only the breaks that are listed were calculated, and another, such as one within a ligand or the loss of H2 or HX, may need less.", "breaks": [{"parts": [{"species": "Zr(NH2)", "name": "amidozirconium", "spins": {"Zr(NH2)": "doublet", "Zr(NH2)⁺": "triplet", "Zr(NH2)⁻": "triplet"}, "in_ωB97M-V_eV": {"adiabatic ionisation energy": 6.07, "adiabatic electron affinity": 0.43}}, {"species": "F", "name": "fluorine atom", "spins": {"F": "doublet", "F⁺": "triplet", "F⁻": "singlet"}, "in_ωB97M-V_eV": {"adiabatic ionisation energy": 17.43, "adiabatic electron affinity": 3.34}}], "thresholds": [{"bond dissociation energy at 0 K": "ZrF(NH2) → Zr(NH2) + F", "eV": {"ωB97M-V": 6.59, "PBE0-D3(BJ)": 6.72, "r²SCAN-D4": 6.86, "B2GP-PLYP-D3(BJ)": 6.67, "CCSD(T)": 6.54}, "agreement": "They agree on its sign, and span 0.32 eV (5% of ωB97M-V's).", "of_which_eV": {"zero-point": -0.06, "spin–orbit": -0.04}}, {"dissociative ionisation": "e⁻ + ZrF(NH2) → Zr(NH2)⁺ + F + 2 e⁻", "eV": {"ωB97M-V": 12.65, "PBE0-D3(BJ)": 12.61, "r²SCAN-D4": 12.74, "B2GP-PLYP-D3(BJ)": 12.68, "CCSD(T)": 12.77}, "agreement": "They agree on its sign, and span 0.16 eV (1% of ωB97M-V's).", "of_which_eV": {"zero-point": -0.05, "spin–orbit": 0.0}, "dissociation_energy_of_ZrF(NH2)⁺_into_these_in_ωB97M-V_eV": 6.24}, {"dissociative ionisation": "e⁻ + ZrF(NH2) → Zr(NH2) + F⁺ + 2 e⁻", "eV": {"ωB97M-V": 24.02, "PBE0-D3(BJ)": 24.15, "r²SCAN-D4": 24.39, "B2GP-PLYP-D3(BJ)": 24.04, "CCSD(T)": 23.86}, "agreement": "They agree on its sign, and span 0.53 eV (2% of ωB97M-V's).", "of_which_eV": {"zero-point": -0.06, "spin–orbit": -0.03}, "dissociation_energy_of_ZrF(NH2)⁺_into_these_in_ωB97M-V_eV": 17.61}, {"dissociative attachment": "e⁻ + ZrF(NH2) → Zr(NH2)⁻ + F", "eV": {"ωB97M-V": 6.16, "PBE0-D3(BJ)": 6.14, "r²SCAN-D4": 6.29, "B2GP-PLYP-D3(BJ)": 6.28, "CCSD(T)": 6.09}, "agreement": "They agree on its sign, and span 0.20 eV (3% of ωB97M-V's).", "of_which_eV": {"zero-point": -0.09, "spin–orbit": 0.0}, "dissociation_energy_of_ZrF(NH2)⁻_into_these_in_ωB97M-V_eV": 6.99}, {"dissociative attachment": "e⁻ + ZrF(NH2) → Zr(NH2) + F⁻", "eV": {"ωB97M-V": 3.25, "PBE0-D3(BJ)": 3.5, "r²SCAN-D4": 3.58, "B2GP-PLYP-D3(BJ)": 3.32, "CCSD(T)": 3.2}, "agreement": "They agree on its sign, and span 0.38 eV (12% of ωB97M-V's).", "of_which_eV": {"zero-point": -0.06, "spin–orbit": -0.03}, "dissociation_energy_of_ZrF(NH2)⁻_into_these_in_ωB97M-V_eV": 4.08}, {"ion pair": "e⁻ + ZrF(NH2) → Zr(NH2)⁺ + F⁻ + e⁻", "eV": {"ωB97M-V": 9.32, "PBE0-D3(BJ)": 9.39, "r²SCAN-D4": 9.46, "B2GP-PLYP-D3(BJ)": 9.33, "CCSD(T)": 9.43}, "agreement": "They agree on its sign, and span 0.14 eV (2% of ωB97M-V's).", "of_which_eV": {"zero-point": -0.05, "spin–orbit": 0.0}}]}, {"parts": [{"species": "ZrF", "name": "zirconium monofluoride", "spins": {"ZrF": "doublet", "ZrF⁺": "triplet", "ZrF⁻": "triplet"}, "in_ωB97M-V_eV": {"adiabatic ionisation energy": 6.77, "adiabatic electron affinity": 0.78}}, {"species": "NH2", "name": "amino radical", "spins": {"NH2": "doublet", "NH2⁺": "triplet", "NH2⁻": "singlet"}, "in_ωB97M-V_eV": {"adiabatic ionisation energy": 11.11, "adiabatic electron affinity": 0.67}}], "thresholds": [{"bond dissociation energy at 0 K": "ZrF(NH2) → ZrF + NH2", "eV": {"ωB97M-V": 4.19, "PBE0-D3(BJ)": 4.45, "r²SCAN-D4": 4.32, "B2GP-PLYP-D3(BJ)": 4.3, "CCSD(T)": 4.14}, "agreement": "They agree on its sign, and span 0.31 eV (7% of ωB97M-V's).", "of_which_eV": {"zero-point": -0.13, "spin–orbit": -0.03}}, {"dissociative ionisation": "e⁻ + ZrF(NH2) → ZrF⁺ + NH2 + 2 e⁻", "eV": {"ωB97M-V": 10.96, "PBE0-D3(BJ)": 11.01, "r²SCAN-D4": 10.96, "B2GP-PLYP-D3(BJ)": 11.0, "CCSD(T)": 11.04}, "agreement": "They agree on its sign, and span 0.08 eV (1% of ωB97M-V's).", "of_which_eV": {"zero-point": -0.13, "spin–orbit": 0.0}, "dissociation_energy_of_ZrF(NH2)⁺_into_these_in_ωB97M-V_eV": 4.55}, {"dissociative ionisation": "e⁻ + ZrF(NH2) → ZrF + NH2⁺ + 2 e⁻", "eV": {"ωB97M-V": 15.3, "PBE0-D3(BJ)": 15.55, "r²SCAN-D4": 15.4, "B2GP-PLYP-D3(BJ)": 15.38, "CCSD(T)": 15.26}, "agreement": "They agree on its sign, and span 0.29 eV (2% of ωB97M-V's).", "of_which_eV": {"zero-point": -0.19, "spin–orbit": -0.03}, "dissociation_energy_of_ZrF(NH2)⁺_into_these_in_ωB97M-V_eV": 8.89}, {"dissociative attachment": "e⁻ + ZrF(NH2) → ZrF⁻ + NH2", "eV": {"ωB97M-V": 3.41, "PBE0-D3(BJ)": 3.46, "r²SCAN-D4": 3.47, "B2GP-PLYP-D3(BJ)": 3.59, "CCSD(T)": 3.36}, "agreement": "They agree on its sign, and span 0.23 eV (7% of ωB97M-V's).", "of_which_eV": {"zero-point": -0.14, "spin–orbit": 0.0}, "dissociation_energy_of_ZrF(NH2)⁻_into_these_in_ωB97M-V_eV": 4.24}, {"dissociative attachment": "e⁻ + ZrF(NH2) → ZrF + NH2⁻", "eV": {"ωB97M-V": 3.52, "PBE0-D3(BJ)": 3.91, "r²SCAN-D4": 3.78, "B2GP-PLYP-D3(BJ)": 3.65, "CCSD(T)": 3.42}, "agreement": "They agree on its sign, and span 0.49 eV (14% of ωB97M-V's).", "of_which_eV": {"zero-point": -0.14, "spin–orbit": -0.03}, "dissociation_energy_of_ZrF(NH2)⁻_into_these_in_ωB97M-V_eV": 4.35}, {"ion pair": "e⁻ + ZrF(NH2) → ZrF⁺ + NH2⁻ + e⁻", "eV": {"ωB97M-V": 10.29, "PBE0-D3(BJ)": 10.46, "r²SCAN-D4": 10.43, "B2GP-PLYP-D3(BJ)": 10.35, "CCSD(T)": 10.32}, "agreement": "They agree on its sign, and span 0.17 eV (2% of ωB97M-V's).", "of_which_eV": {"zero-point": -0.14, "spin–orbit": 0.0}}]}], "notes": ["In ωB97M-V the lowest dissociative ionisation here is e⁻ + ZrF(NH2) → ZrF⁺ + NH2 + 2 e⁻, at 10.96 eV. It's the lowest in the other methods too.", "In ωB97M-V the lowest dissociative attachment here is e⁻ + ZrF(NH2) → Zr(NH2) + F⁻, at 3.25 eV. Another is lower in PBE0-D3(BJ) and r²SCAN-D4."]}, "structures": [{"species": "ZrF(NH2)", "spin": "triplet", "⟨S²⟩_in_ωB97M-V": 2.0, "spins_relaxed": ["singlet", "triplet"], "electronic_energies_of_other_low_spins_over_this_one_eV": {"singlet": {"ωB97M-V": 0.0, "PBE0-D3(BJ)": 0.1, "r²SCAN-D4": 0.1, "B2GP-PLYP-D3(BJ)": 0.07, "note": "This is a mixture of spins (⟨S²⟩ is 0.70 in ωB97M-V), so the pure singlet's gap may differ much."}}, "starts_relaxed": {"by the learned potential": 50, "by DFT": 10}, "in_ωB97X-D3(BJ)": {"parts": [{"part": "Zr", "count": 1, "Hirshfeld_charge_e": 0.49, "Hirshfeld_spin": 1.94}, {"part": "F", "count": 1, "distances_Å": {"Zr–F": 1.928}, "Hirshfeld_charge_e": -0.31, "Hirshfeld_spin": 0.02}, {"part": "NH2", "count": 1, "distances_Å": {"Zr–N": 2.033}, "Hirshfeld_charge_e": -0.19, "Hirshfeld_spin": 0.03}], "angles_degrees": {"F–Zr–N": [130]}, "zero_point_energy_eV": 0.695, "harmonic_wavenumbers_cm⁻¹": "133 152 422 528 623 639 1555 3531 3635", "atoms_Å": "Zr 0.000 0.000 0.000; F -1.148 1.069 -1.121; N 0.311 0.067 2.008; H -0.115 0.666 2.702; H 0.970 -0.541 2.487"}}, {"species": "ZrF(NH2)⁺", "spin": "doublet", "⟨S²⟩_in_ωB97M-V": 0.75, "spins_relaxed": ["doublet", "quartet"], "starts_relaxed": {"by the learned potential": 40, "by DFT": 8}, "in_ωB97X-D3(BJ)": {"parts": [{"part": "Zr", "count": 1, "Hirshfeld_charge_e": 1.2, "Hirshfeld_spin": 0.99}, {"part": "F", "count": 1, "distances_Å": {"Zr–F": 1.849}, "Hirshfeld_charge_e": -0.2, "Hirshfeld_spin": 0.01}, {"part": "NH2", "count": 1, "distances_Å": {"Zr–N": 1.954}, "Hirshfeld_charge_e": 0.0, "Hirshfeld_spin": 0.01}], "angles_degrees": {"F–Zr–N": [109]}, "zero_point_energy_eV": 0.719, "harmonic_wavenumbers_cm⁻¹": "119 250 468 648 727 729 1550 3516 3597", "atoms_Å": "Zr 0.000 0.000 0.000; F -1.262 1.251 -0.511; N 0.261 0.130 1.932; H -0.260 0.806 2.487; H 0.872 -0.389 2.556"}}, {"species": "ZrF(NH2)⁻", "spin": "doublet", "⟨S²⟩_in_ωB97M-V": 0.76, "spins_relaxed": ["doublet", "quartet"], "starts_relaxed": {"by the learned potential": 40, "by DFT": 12}, "in_ωB97X-D3(BJ)": {"parts": [{"part": "Zr", "count": 1, "Hirshfeld_charge_e": -0.3, "Hirshfeld_spin": 0.99}, {"part": "F", "count": 1, "distances_Å": {"Zr–F": 1.973}, "Hirshfeld_charge_e": -0.37, "Hirshfeld_spin": 0.01}, {"part": "NH2", "count": 1, "distances_Å": {"Zr–N": 2.069}, "Hirshfeld_charge_e": -0.33, "Hirshfeld_spin": 0.0}], "angles_degrees": {"F–Zr–N": [141]}, "zero_point_energy_eV": 0.664, "harmonic_wavenumbers_cm⁻¹": "96 145 320 364 554 591 1531 3454 3653", "atoms_Å": "Zr 0.000 0.000 0.000; F -0.248 -1.009 -1.677; N 0.818 -0.209 1.889; H 0.705 0.625 2.468; H 1.311 -0.904 2.429"}}], "notes_on_the_results": {"doubts": ["The singlet of ZrF(NH2) lies too close to its triplet to be sure of its spin.", "The methods disagree on the spin of Zr(NH2): the quartet is lower in PBE0-D3(BJ) and r²SCAN-D4, by up to 0.06 eV. The relaxed Zr(NH2) is taken as the doublet in every method.", "In the reference determinant of B2GP-PLYP-D3(BJ), Zr(NH2) is a mixture of spins (⟨S²⟩ is 0.93, against 0.75 for a pure doublet), which makes B2GP-PLYP-D3(BJ) less sure.", "In the reference determinant of B2GP-PLYP-D3(BJ), Zr(NH2)⁻ is a mixture of spins (⟨S²⟩ is 2.16, against 2.00 for a pure triplet), which makes B2GP-PLYP-D3(BJ) less sure.", "The methods disagree on the spin of ZrF: the quartet is lower in PBE0-D3(BJ) and r²SCAN-D4, by up to 0.18 eV. The relaxed ZrF is taken as the doublet in every method.", "In the reference determinant of B2GP-PLYP-D3(BJ), ZrF is a mixture of spins (⟨S²⟩ is 0.92, against 0.75 for a pure doublet), which makes B2GP-PLYP-D3(BJ) less sure.", "In the reference determinant of B2GP-PLYP-D3(BJ), ZrF⁻ is a mixture of spins (⟨S²⟩ is 2.21, against 2.00 for a pure triplet), which makes B2GP-PLYP-D3(BJ) less sure."]}, "run_times": ["search over shapes, conformers and spins, with the learned potential OrbMol-v2, 2 runs (4 to 5 atoms): 12 to 28 s each on 4 vCPUs (AMD EPYC, Intel Xeon).", "ωB97X-D3(BJ) relaxations of a neutral species, with its vibrations, and its single points in four functionals and with spin–orbit coupling, and its ions at that structure, its Hartree–Fock orbitals and its dipole in small fields, in PySCF, 5 runs (1 to 5 atoms): 14 to 901 s each on 4 vCPUs (AMD EPYC, Intel Xeon).", "CCSD(T) in a quadruple-zeta basis, in PySCF, 3 runs (5 atoms): 171 to 792 s each on 8 vCPUs (AMD EPYC, Intel Xeon).", "search over the ions' shapes, conformers and spins, with the learned potential OrbMol-v2, 3 runs (3 to 5 atoms): 16 to 35 s each on 4 vCPUs (AMD EPYC).", "ωB97X-D3(BJ) relaxations of a cation, with its vibrations, and its single points in four functionals and with spin–orbit coupling, in PySCF, 5 runs (1 to 5 atoms): 10 to 266 s each on 4 vCPUs (AMD EPYC, Intel Xeon).", "ωB97X-D3(BJ) relaxations of an anion, with its vibrations, and its single points in four functionals and with spin–orbit coupling, in PySCF, 5 runs (1 to 5 atoms): 13 to 616 s each on 4 vCPUs (AMD EPYC, Intel Xeon).", "CCSD(T) in a quadruple-zeta basis, in PySCF, 12 runs (1 to 4 atoms): 7 to 284 s each on 4 vCPUs (AMD EPYC, Intel Xeon)."]}